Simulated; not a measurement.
{"formula": "Mg3In2F8", "space_group": "C2/m", "property": "Seebeck coefficient against doping and temperature", "of": {"carriers": "holes"}, "method": {"name": "Boltzmann equation at a constant relaxation time, on r²SCAN's bands with spin–orbit coupling and without rVV10", "program": "The DFT code and BoltzTraP2 26.3.1", "known_error": "In our only tests with gaps over 1 eV in r²SCAN, on three oxides and TiCoSb, whose gaps reach 2.2 eV, it fell short of all 14 measured coefficients, typically by a third."}, "notes": ["BoltzTraP2 interpolated the bands from 453 k-points that symmetry leaves distinct, and misses further points near the edges by about 1 meV.", "Each mass is that of one parabolic band with as many holes and the same conductivity or Seebeck coefficient.", "The values without an axis are for grains of all orientations side by side. In so low a symmetry the axes are the conductivity's principal ones, which are found anew at each doping and temperature.", "While one sign of carrier conducts, the coefficient depends on how the relaxation time changes with energy, and not on its length. The second set of values has scattering in proportion to the density of states, which in doped crystals missed measurements by more, nearly always falling short, and sometimes had the wrong sign.", "The highest power factor is sought among the dopings of 10¹⁷ to 10²¹ per cm³ that give the coefficient the carriers' own sign, and leave the Fermi level within 0.5 eV of the gap.", "Doping only moves the Fermi level in the static crystal's bands, which is crude at 10²¹ per cm³. Phonon drag and polarons are left out, and whether the crystal can be so doped or so heated isn't calculated.", "The remaining notes are on the crystal's structure and ground state.", "The gap of a halide in r²SCAN+rVV10 is typically 25 to 35% too narrow, by our tests."], "structure": {"cell": {"a": 14.447, "b": 5.971, "c": 5.167, "beta": 109.3}, "sites": [["Mg", "2a", 0, 0, 0], ["Mg", "4h", 0, 0.2558, 0.5], ["In", "4i", 0.3115, 0, 0.8328], ["F", "4i", 0.071, 0, 0.3971], ["F", "4i", 0.4184, 0, 0.5617], ["F", "8j", 0.076, 0.2389, 0.8963]], "relaxed_in": "r²SCAN+rVV10", "starting_structure": "a calculated one from the Alexandria database"}, "values": {"net_doping_per_cm3": [1e+18, 1e+19, 1e+20, 1e+21], "seebeck_coefficient_microvolt_per_K": {"300 K": [588, 390, 199, 52], "600 K": [667, 469, 273, 94], "900 K": [709, 511, 313, 125]}, "seebeck_coefficient_with_scattering_by_density_of_states_microvolt_per_K": {"300 K": [545, 348, 160, 43], "600 K": [632, 434, 240, 78], "900 K": [679, 481, 285, 103]}, "seebeck_coefficient_by_axis_microvolt_per_K": {"best conducting": {"300 K": [589, 392, 201, 52], "600 K": [669, 471, 275, 94], "900 K": [710, 512, 315, 125]}, "second": {"300 K": [582, 385, 194, 54], "600 K": [665, 467, 272, 99], "900 K": [710, 512, 315, 128]}, "third": {"300 K": [602, 404, 205, 31], "600 K": [657, 458, 258, 66], "900 K": [686, 488, 289, 93]}}, "conductivity_over_relaxation_time_1e18_per_ohm_m_s": {"300 K": [0.019, 0.19, 1.9, 15], "600 K": [0.017, 0.17, 1.7, 15], "900 K": [0.016, 0.16, 1.6, 14]}, "conductivity_over_relaxation_time_by_axis_1e18_per_ohm_m_s": {"best conducting": {"300 K": [0.034, 0.34, 3.4, 29], "600 K": [0.031, 0.31, 3.1, 27], "900 K": [0.029, 0.29, 2.9, 26]}, "second": {"300 K": [0.02, 0.2, 1.9, 15], "600 K": [0.017, 0.17, 1.7, 15], "900 K": [0.016, 0.16, 1.5, 14]}, "third": {"300 K": [0.0034, 0.034, 0.34, 2.3], "600 K": [0.0031, 0.031, 0.3, 2.1], "900 K": [0.0026, 0.026, 0.25, 1.9]}}, "fermi_level_below_the_valence_band_top_eV": {"300 K": [-0.12, -0.06, 0.01, 0.16], "600 K": [-0.28, -0.16, -0.04, 0.15], "900 K": [-0.47, -0.29, -0.11, 0.13]}, "conductivity_mass_in_electron_masses": {"300 K": [1.5, 1.5, 1.5, 1.8], "600 K": [1.6, 1.6, 1.7, 1.9], "900 K": [1.8, 1.8, 1.8, 2.0]}, "seebeck_mass_in_electron_masses": {"300 K": [2.1, 2.1, 2.0, 1.7], "600 K": [1.9, 1.9, 1.9, 1.7], "900 K": [1.8, 1.8, 1.8, 1.6]}, "highest_power_factor_over_relaxation_time_1e10_W_per_m_K2_s": {"300 K": 7.8, "600 K": 17, "900 K": 24}, "doping_at_that_power_factor_per_cm3": {"300 K": 2e+20, "600 K": 4e+20, "900 K": 6e+20}, "seebeck_coefficient_at_that_power_factor_microvolt_per_K": {"300 K": 152, "600 K": 164, "900 K": 170}, "gap_of_these_bands_eV": 2.93}, "ground_state": {"method": "r²SCAN+rVV10", "program": "dft", "energy_above_hull_meV_per_atom": 83, "magnetic_order": "none"}, "notes_on_the_results": {"notes": ["The bands have a gap of 2.93 eV, against a gap of 2.95 eV without spin–orbit coupling.", "Within 0.3 eV of their top, the valence bands have maxima at Γ (one valley)."]}, "run_times": {"this_property": ["r²SCAN single point, 2 runs (13 atoms): 9 s (48 k-points) and 13 s (200 k-points) on 4 vCPUs (AMD EPYC).", "r²SCAN single point with band energies (13 atoms, 48 k-points, bands at 105 k-points): 11 s on 16 vCPUs (AMD EPYC).", "r²SCAN single point with band energies, 3 runs (13 atoms, 48 k-points): from 9 s (bands at 15 k-points) to 12 s (bands at 45 k-points) on 4 vCPUs (AMD EPYC), summing to 32 s.", "r²SCAN+SOC single point with band energies, 3 runs (13 atoms, 48 k-points): from 10 s (bands at 58 k-points) to 70 s (bands at 248 k-points) on 16 vCPUs, summing to 1.7 min.", "BoltzTraP2, band interpolation and Boltzmann transport (13 atoms, 4 bands, 453 irreducible k-points): 6 s on 4 vCPUs (AMD EPYC).", "BoltzTraP2, band interpolation and search for valleys (13 atoms, 4 bands, 453 irreducible k-points): 5 s on 4 vCPUs (AMD EPYC).", "Together these used 34 vCPU-minutes."]}}